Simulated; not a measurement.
{"formula": "SrAuZn3", "space_group": "I4mm", "property": "Bader charges", "method": {"name": "r²SCAN, with Bader's analysis of the density", "program": "our DFT code", "known_error": "In our tests on over 100 crystals, our DFT code's and VASP's mean charges of an element differed by 0.01 e in the median, and by about 0.3 e at most, in perchlorates, where our DFT code's match a calculation with all the electrons."}, "notes": ["Sites are numbered by element in the order of the structure's list, and are given only where an element's atoms differ by 0.05 e or more.", "A Bader charge is not an oxidation state: in a salt it's usually smaller, and in an alloy it also counts how the atoms share the space.", "Our own script averages the atoms' charges, and gives any maximum of the density on a bond between two like atoms of a non-metal or metalloid to those atoms.", "Electrons between the atoms, as in an electride, count as an atom's unless the density has a maximum there.", "The values leave out spin–orbit coupling."], "structure": {"cell": {"a": 4.332, "c": 10.983}, "sites": [["Sr", "2a", 0, 0, 0], ["Au", "2a", 0, 0, 0.3855], ["Zn", "2a", 0, 0, 0.6227], ["Zn", "4b", 0, 0.5, 0.2479]], "relaxed_in": "r²SCAN", "starting_structure": "a calculated one from the Alexandria database"}, "values": {"mean_charges_e": {"Sr": 1.42, "Au": -1.16, "Zn": -0.09}, "charges_of_unlike_sites_e": {"Zn1": -0.28, "Zn2": 0.01}, "mean_basin_volumes_Å3": {"Sr": 19.0, "Au": 28.5, "Zn": 18.5}}, "ground_state": {"method": "r²SCAN", "program": "our DFT code", "energy_above_hull_meV_per_atom": 33, "magnetic_order": "none"}, "run_times": {"this_property": ["Our DFT code, r²SCAN single point with Bader charges (5 atoms, 864 k-points): 29 s on 4 vCPUs (AMD EPYC)."]}}